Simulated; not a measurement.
{"material": "amorphous Al₅₂Hf₄₈ oxynitride with 11% N", "family": "amorphous high-κ oxides", "design": {"base": "Hf", "second": "Al", "second_percent": 52, "third": null, "third_percent": 0, "fourth": null, "fourth_percent": 0, "nitrogen": 11}, "nominal_atomic_percent": {"Al": 19.63, "Hf": 18.12, "N": 6.85, "O": 55.41}, "method": "One cell of this glass, which learned potentials quenched from the melt and DFT then relaxed. One cell's values scatter about the glass's. Springs kept the hot anions from pairing. So fast a quench leaves more disorder than a real glass has, and the composition may really crystallise or unmix. VASP then calculated the cells in r²SCAN+rVV10 at one k-point, without spin. A cell counts as relaxed if no force is over 0.15 eV/Å. A learned potential proposes how the ions follow a strain or a field, and directions in which it slides are pinned. That can leave one cell's modulus a fifth too high. The moduli are Voigt's averages, an upper bound. Neighbours are counted within 1.32 times the cation's usual distance to its three nearest anions, and their means are over the cations. The mean bond length averages each kind of bond's median. The formation energy is from the elements' crystals and molecules, whose runs had their own cutoff and k-meshes, with no correction. The electrons' responses are plain r²SCAN's. The spectrum is of independent electrons on a finer mesh, with the empty bands raised by HSE06's shift. Tauc's line is fitted where α is 30,000 to 200,000 per cm, and no gap is given where it ends well below the cells' lowest transitions. The index is at 633 nm, from ε∞ in a finite field, with that spectrum's dispersion.", "check_against_measurements": {"summary": "Against measurements on dense films and bulk glasses of oxides and oxynitrides, this method's mean error, and its root-mean-square error in a change, were: density 1% low and 5% (45 cases); Young's modulus 18% low and 21% (29 cases); index 1% high and 3% (34 cases); dielectric constant κ 3% low and 37% (76 cases); Tauc gap 13% low and 23% (31 cases, and 1 with no value). Over amorphous materials of all sorts, they were 1% high and 2% for 50 bond lengths, and 1% high and 13% for 53 coordination numbers. No formation energy or thermal conductivity was compared.", "properties": {"density": {"bar": "met", "least_change_taken_as_resolved": "12%"}, "Young's modulus": {"bar": "missed, with an error in a change of 21% (23% among films), against a bar of 11% and 64% for predicting no change", "least_change_taken_as_resolved": "26%"}, "refractive index": {"bar": "missed, with an error in a change of 4.1% among films, against a bar of 3.5% and 19% for predicting no change", "least_change_taken_as_resolved": "7%"}, "dielectric constant κ": {"bar": "missed, with an error in a change of 37% (45% among films), against a bar of 15% and 90% for predicting no change", "least_change_taken_as_resolved": "57%"}, "Tauc gap": {"bar": "missed, with an error in a change of 23%, against a bar of 9% and 39% for predicting no change", "least_change_taken_as_resolved": "26%"}, "mean bond length": {"bar": "missed, with an error in a change of 2.7% among films, against a bar of 2% and 22% for predicting no change", "least_change_taken_as_resolved": "4%"}, "mean coordination number": {"bar": "missed, with an error in a change of 13% (15% among films), against a bar of 10% and 69% for predicting no change", "least_change_taken_as_resolved": "17%"}}}, "atoms_in_the_cell": {"Al": 19, "Hf": 18, "N": 7, "O": 54}, "density_g_per_cm3": 6.713, "youngs_modulus_gpa": 153.403, "mean_coordination": 5.405, "mean_bond_length_angstrom": 1.992, "formation_energy_ev_per_atom": -3.228, "static_dielectric_constant": 13.597, "refractive_index": 1.959, "tauc_gap_ev": 4.987, "bulk_modulus_gpa": 136.238, "shear_modulus_gpa": 58.447, "electronic_dielectric_constant": 3.731, "hse06_gap_between_levels_at_gamma_ev": 5.195, "failures": [], "structure_from_the_learned_potential": {"cubic_cell_side_angstrom": 10.508, "positions_angstrom": {"Al": [[2.807, 6.786, 5.397], [1.068, 1.362, 4.194], [8.462, 1.564, 2.891], [1.271, 2.771, 7.18], [9.407, 9.634, 10.387], [4.989, 6.07, 7.127], [8.004, 5.157, 0.994], [1.845, 10.001, 0.732], [6.527, 5.067, 9.198], [7.983, 4.519, 4.011], [3.064, 2.188, 1.326], [8.001, 9.507, 4.772], [3.169, 0.772, 6.293], [3.892, 3.169, 8.571], [0.22, 6.137, 3.96], [8.941, 4.581, 7.301], [0.135, 1.503, 10.077], [4.409, 7.287, 0.374], [9.954, 7.307, 8.623]], "Hf": [[4.23, 0.359, 9.595], [7.152, 7.722, 10.164], [5.788, 0.98, 4.397], [8.754, 7.879, 2.621], [0.87, 4.08, 9.515], [3.247, 9.554, 3.16], [6.421, 10.318, 1.459], [7.664, 6.756, 6.02], [6.4, 3.183, 6.737], [7.694, 2.27, 9.87], [8.32, 10.412, 7.487], [5.423, 7.081, 3.499], [2.658, 8.526, 8.193], [5.894, 3.467, 2.208], [0.396, 3.529, 2.171], [1.238, 6.935, 0.639], [3.252, 3.413, 4.371], [0.403, 9.152, 5.756]], "N": [[7.774, 4.459, 5.881], [8.105, 9.091, 1.046], [5.069, 2.711, 5.183], [5.18, 4.347, 7.948], [3.343, 0.343, 1.371], [1.986, 2.123, 5.651], [6.743, 3.921, 0.386]], "O": [[1.409, 2.511, 0.579], [7.778, 3.942, 8.474], [1.253, 4.932, 0.926], [6.373, 5.09, 3.328], [0.527, 6.015, 9.305], [3.919, 3.547, 2.319], [9.674, 3.075, 10.305], [8.467, 8.732, 8.886], [10.488, 6.899, 2.335], [7.586, 0.116, 3.402], [5.311, 9.247, 2.91], [5.428, 8.802, 0.265], [3.947, 1.517, 7.776], [2.224, 9.806, 6.607], [9.127, 0.628, 9.347], [1.469, 10.165, 4.131], [3.914, 2.456, 10.187], [7.219, 1.625, 7.838], [0.964, 4.577, 3.743], [6.161, 0.778, 10.152], [10.08, 1.914, 3.388], [10.47, 3.88, 7.47], [2.021, 2.266, 2.988], [2.036, 8.55, 1.734], [0.586, 8.265, 7.625], [10.458, 8.182, 10.256], [7.442, 2.784, 3.638], [3.636, 7.845, 4.277], [5.656, 6.496, 5.516], [6.981, 0.072, 5.819], [7.244, 7.982, 4.133], [2.38, 3.914, 8.157], [1.101, 7.18, 5.078], [8.021, 1.426, 1.227], [4.276, 6.669, 1.964], [7.357, 6.707, 1.669], [4.439, 9.399, 8.266], [3.426, 6.942, 7.07], [0.976, 1.873, 8.63], [0.2, 0.123, 0.698], [8.528, 8.635, 6.292], [9.877, 0.305, 6.362], [8.991, 4.391, 2.291], [2.299, 10.006, 9.558], [4.013, 0.197, 4.8], [9.6, 9.07, 4.046], [5.591, 6.333, 10.057], [9.172, 6.312, 7.356], [2.906, 7.31, 9.972], [5.568, 1.458, 2.437], [8.292, 6.039, 9.97], [6.58, 6.611, 7.842], [3.282, 5.166, 5.093], [8.979, 6.118, 4.307]]}}, "structure_relaxed_by_dft": {"cubic_cell_side_angstrom": 10.506, "positions_angstrom": {"Al": [[2.803, 6.779, 5.392], [1.067, 1.363, 4.183], [8.459, 1.559, 2.892], [1.264, 2.762, 7.177], [9.408, 9.633, 10.383], [4.99, 6.059, 7.119], [7.987, 5.175, 1.015], [1.852, 9.994, 0.741], [6.522, 5.069, 9.198], [7.979, 4.515, 4.008], [3.068, 2.186, 1.328], [8.003, 9.518, 4.78], [3.169, 0.77, 6.287], [3.896, 3.154, 8.565], [0.206, 6.141, 3.963], [8.937, 4.585, 7.298], [0.14, 1.497, 10.077], [4.401, 7.289, 0.37], [9.955, 7.306, 8.62]], "Hf": [[4.226, 0.347, 9.593], [7.148, 7.72, 10.161], [5.786, 0.963, 4.388], [8.745, 7.895, 2.625], [0.869, 4.074, 9.512], [3.248, 9.538, 3.161], [6.415, 10.317, 1.453], [7.661, 6.768, 6.018], [6.405, 3.17, 6.731], [7.695, 2.275, 9.871], [8.322, 10.415, 7.49], [5.432, 7.083, 3.498], [2.659, 8.515, 8.187], [5.899, 3.455, 2.205], [0.394, 3.528, 2.163], [1.232, 6.929, 0.637], [3.258, 3.411, 4.362], [0.423, 9.157, 5.756]], "N": [[7.775, 4.448, 5.875], [8.1, 9.101, 1.044], [5.07, 2.708, 5.172], [5.184, 4.336, 7.94], [3.349, 0.34, 1.381], [1.986, 2.121, 5.644], [6.739, 3.93, 0.381]], "O": [[1.415, 2.507, 0.574], [7.778, 3.947, 8.475], [1.258, 4.927, 0.924], [6.38, 5.089, 3.314], [0.511, 6.012, 9.315], [3.923, 3.543, 2.314], [9.676, 3.064, 10.318], [8.469, 8.729, 8.882], [10.474, 6.905, 2.338], [7.59, 0.106, 3.396], [5.316, 9.256, 2.921], [5.416, 8.809, 0.261], [3.954, 1.507, 7.766], [2.235, 9.803, 6.606], [9.133, 0.627, 9.346], [1.471, 10.164, 4.128], [3.915, 2.441, 10.182], [7.222, 1.628, 7.854], [0.952, 4.585, 3.74], [6.159, 0.782, 10.148], [10.076, 1.907, 3.385], [10.459, 3.87, 7.477], [2.012, 2.278, 2.983], [2.033, 8.537, 1.733], [0.592, 8.261, 7.619], [10.457, 8.186, 10.246], [7.441, 2.779, 3.642], [3.641, 7.843, 4.283], [5.663, 6.495, 5.514], [6.999, 0.109, 5.815], [7.244, 7.993, 4.141], [2.383, 3.903, 8.16], [1.099, 7.184, 5.075], [8.009, 1.439, 1.23], [4.268, 6.691, 1.968], [7.337, 6.731, 1.678], [4.441, 9.394, 8.246], [3.424, 6.93, 7.064], [0.982, 1.86, 8.627], [0.207, 0.119, 0.696], [8.496, 8.644, 6.306], [9.879, 0.308, 6.361], [8.983, 4.397, 2.298], [2.306, 9.979, 9.566], [3.998, 0.206, 4.79], [9.602, 9.068, 4.064], [5.583, 6.332, 10.058], [9.17, 6.317, 7.35], [2.898, 7.304, 9.967], [5.572, 1.454, 2.436], [8.291, 6.044, 9.985], [6.581, 6.598, 7.845], [3.301, 5.169, 5.073], [8.961, 6.124, 4.309]]}}, "run_times": ["melt and quench on the learned potential PET-MAD-S 1.6 (with VASP's single points, to correct its pressure), 6 runs (98 to 101 atoms): 3,873 to 8,260 s each on 4 vCPUs (AMD EPYC, Intel Xeon).", "r²SCAN+rVV10 relaxation in VASP, 6 runs (98 to 101 atoms): 258 to 705 s each on 16 vCPUs (AMD EPYC, Intel Xeon).", "r²SCAN response to a field in VASP, 4 runs (98 atoms): 702 to 3,566 s each on 16 vCPUs (AMD EPYC, Intel Xeon).", "r²SCAN+rVV10 force constants in VASP, 4 runs (98 atoms): 604 to 1,747 s each on 16 vCPUs (AMD EPYC).", "r²SCAN+rVV10 elastic constants in VASP, 6 runs (98 to 101 atoms): 697 to 1,368 s each on 16 vCPUs (AMD EPYC).", "HSE06 levels in VASP, 4 runs (98 atoms): 117 to 228 s each on 16 vCPUs (AMD EPYC, Intel Xeon).", "r²SCAN optical spectrum in VASP, 4 runs (98 atoms): 481 to 700 s each on 16 vCPUs (AMD EPYC)."]}